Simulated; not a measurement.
{"formula": "La2Ag6Al3", "space_group": "P-62m", "property": "optical response and colour of a metal", "method": {"name": "r²SCAN", "program": "dft", "known_error": "In our tests on 21 metals, its reflectance near 633 nm missed the measured one by 4 percentage points in the median, but by 19 to 28 in copper, TiN and AuAl₂, and in an earlier test by 38 in VN."}, "notes": ["The spectrum is that of independent particles, without local fields or spin–orbit coupling. The free electrons' damping isn't calculated, but taken as 0.1 eV. The transitions between bands are smeared by 0.1 eV, and their lifetimes, which would smooth peaks and dips, are left out.", "A reflectance is a flat surface's at normal incidence, and the colour is that of its mirror reflection in daylight. They and ε are means over polarisations. The film is free-standing and has that mean ε, and the sunlight is AM1.5G. The sphere is far smaller than the wavelength, and a value for a range is a mean over photon energy.", "r²SCAN puts the filled d bands of Ag too high, so any transitions from them begin too low, in a true metal by some tenths of an eV. r²SCAN misplaces the f levels of La, so the transitions from or to them are unreliable.", "The lowest plasmon is taken as the first energy at which ε₁ rises through zero with an ε₂ under 2, or under 5 if that zero is sharp. The strongest peak of energy loss can lie far higher. Over 8 eV ε₁ often grazes zero, so the plasmon can be many eV wide, and another zero could have counted. Its energy hasn't been tested against measurement."], "structure": {"cell": {"a": 7.845, "c": 4.477}, "sites": [["La", "2c", "1/3", "2/3", 0], ["Ag", "3f", 0.2035, 0, 0], ["Ag", "3g", 0.7063, 0, 0.5], ["Al", "3g", 0.3742, 0, 0.5]], "relaxed_in": "r²SCAN", "starting_structure": "a calculated one from the Alexandria database"}, "values": {"unscreened_plasma_energy_of_free_electrons_eV": 3.44, "least_unscreened_plasma_energy_over_polarisations_eV": 3.1, "polarisation_of_plasmon_and_onset": "along c", "lowest_plasmon_eV": 9.55, "interband_onset_eV": null, "reflectance_percent": {"450 nm": 55, "550 nm": 59, "633 nm": 69, "650 nm": 68}, "permittivity_at_633_nm": {"ε1": -12, "ε2": 15}, "interband_ε2": {"0.5 eV": 72, "0.75 eV": 56, "1 eV": 50, "1.25 eV": 40, "1.5 eV": 26, "2 eV": 13, "3 eV": 7.2, "5 eV": 7.3}, "plasmonic_quality_−ε1/ε2_at_633_nm": 0.84, "colour_CIELAB": {"L*": 82, "a*": 5, "b*": 5, "C*": 7}, "sunlight_absorbed_by_an_opaque_piece_percent": 35, "daylight_through_a_10_nm_film_percent": 34, "width_of_hyperbolic_range_eV": 0.0, "absorption_of_a_small_sphere_in_water_um2_per_um3": {"400 to 700 nm": 24, "700 to 1350 nm": 4.3}, "mean_interband_ε2_from_800_to_2500_nm": 47}, "ground_state": {"method": "r²SCAN", "program": "dft", "energy_above_hull_meV_per_atom": 96, "magnetic_order": "none"}, "notes_on_the_results": {"notes": ["The free electrons' plasma energy is 3.44 eV (3.1 across c and 4.0 along c). The plasmon is given for light polarised along c, where the crystal conducts best. That polarisation's ε₁ first rises through zero at 3.53 eV, but with an ε₂ of 7.5 that is too damped to count as a plasmon. The lowest zero that is sharp, or has little loss, is the plasmon at 9.55 eV.", "Up to 8 eV, the mean ε₂ of the transitions between bands has a local peak of 7.3 at 5.0 eV. For light polarised along c, the ε₂ of the transitions between bands is already over 1 at 0.3 eV, the lowest energy that is looked at, so no onset is given. A clear window, in which it stays under 1 just above the plasmon, is looked for only where the plasmon lies under 5 eV.", "At 633 nm, depending on the polarisation, it reflects 71% across c and 63% along c, a contrast of 8 points.", "Between 0.5 and 5 eV, a small sphere of it in water absorbs with its most prominent peak at 3.56 eV, where its cross-section for each volume is 72 μm² per μm³ and ε is −2.6 + 4.1i for the polarisation that absorbs most. The sphere's plasmon needs ε₁ near −3.5 and a small ε₂.", "From 3.92 eV to 4.69 eV, ε₁ is negative for one polarisation and positive for another, and that is the widest of several such stretches. But to count as hyperbolic it has to be larger in size than ε₂ in both, and no such range is 0.05 eV wide. Within that stretch it comes nearest at 4.24 eV, where ε is 0.95 + 5.6i across c and −1.5 + 7.3i along c."]}, "run_times": {"this_property": ["r²SCAN single point with independent-particle optics (11 atoms, 360 k-points, 166 bands, k·p interpolation between the k-points): 2.0 min on 4 vCPUs (AMD EPYC)."]}}